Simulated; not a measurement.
{"formula": "CrCoAl5", "space_group": "P4/mmm", "property": "orbital make-up of the electronic states", "method": {"name": "r²SCAN, with Löwdin's projections of the states", "program": "our DFT code", "known_error": "In our tests on 61 crystals, our DFT code and VASP agreed within 0.05 eV on a centre and 1 point on a share nine times in ten, but another choice of orbitals often changes a share by 10 to 60% of itself, and typically moves a centre by 0.1 eV, or by 0.3 for an early metal's d and 0.7 for a metal's p."}, "notes": ["Our DFT code projects the states on free atoms' orbitals, made orthogonal by Löwdin's method, and our own script averages over energy, so counts and shares are approximate.", "A shell's centre is the mean energy of the middle 80% of its filled states, over all its element's atoms, and its marks are the means around their 10% and 90% points. Its count includes its share of the bonds, so a formally empty shell has one too.", "Energies are from the Fermi level, and states are counted down to −12 eV, or −17 for Cr 3d and Al 3p. A shell may have gaps between its marks, so its centre is a mean and needn't be a level. Weight in a distant band can pull a mark far out, and the centre too.", "Densities of states are of both spins, and are converged to about 5%, except beside narrow peaks and in dips. Those at the Fermi level are averaged over about 0.1 eV, so beside a steep edge they take in its tail.", "The rest of the states lies in shells that aren't named, such as most elements' outer s, or in no orbital, as between the atoms. Most metals' empty p shells aren't projected on, so their neighbours' counts and shares take in part of that weight.", "The remaining notes are on the crystal's structure and ground state.", "r²SCAN puts the magnetic metals Cr, Fe and Co too low in energy beside many of their compounds, so one that has been made can seem unstable, most of all where that element is among its competing phases.", "r²SCAN can give a metal moments that are too large, or that the real one lacks, and can choose the wrong order."], "structure": {"cell": {"a": 4.046, "c": 6.332}, "sites": [["Cr", "1a", 0, 0, 0], ["Co", "1b", 0, 0, 0.5], ["Al", "1c", 0.5, 0.5, 0], ["Al", "4i", 0, 0.5, 0.2946]], "relaxed_in": "r²SCAN", "starting_structure": "a calculated one from the Alexandria database"}, "values": {"filled_shells": {"Cr 3d": {"electrons_per_atom": 5.2, "centre_eV": -2.12, "lower_mark_eV": -4.4, "upper_mark_eV": -0.6}, "Co 3d": {"electrons_per_atom": 8.2, "centre_eV": -1.95, "lower_mark_eV": -3.5, "upper_mark_eV": -0.8}, "Al 3p": {"electrons_per_atom": 2.2, "centre_eV": -3.99, "lower_mark_eV": -8.1, "upper_mark_eV": -1.0}}, "states_at_the_fermi_level_per_eV_per_atom": 0.34, "mean_states_per_eV_per_atom_in_ranges_from_the_fermi_level": {"−1.5 to 0 eV": 0.63, "−0.3 to 0 eV": 0.41, "0 to 0.3 eV": 0.31, "0 to 1.5 eV": 0.36}, "shares_at_the_fermi_level_percent": {"Al 3p": 37, "Cr 3d": 26, "Co 3d": 26, "the rest": 10}, "states_at_the_fermi_level_per_eV_per_atom_of_its_element": {"Cr 3d": 0.62, "Co 3d": 0.62, "Al 3p": 0.18}}, "ground_state": {"method": "r²SCAN", "program": "our DFT code", "energy_above_hull_meV_per_atom": 53, "magnetic_order": "ferromagnetic"}, "notes_on_the_results": {"notes": ["Within 1.5 eV of the Fermi level the density of states, per eV and atom and averaged over about 0.1 eV, is highest (1.15) at the lower end of that range. Within 1.5 eV of the Fermi level it is lowest (0.29) at +0.40 eV."]}, "run_times": {"this_property": ["Our DFT code, r²SCAN single point with density of states (7 atoms, 486 k-points, 2,816-point k-mesh for the density of states, spin-polarised): 22 s on 16 vCPUs (Intel Xeon)."]}}